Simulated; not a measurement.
{"formula": "Li5WBr8", "space_group": "Cmmm", "property": "magnetic ground state among collinear orders", "method": {"name": "r²SCAN+U (U = 3 eV on W)", "program": "dft", "known_error": "On oxides and halides with a U in our tests, it told rightly whether a magnet has a net moment or is an antiferromagnet in 158 of 184, missed measured ordered moments by 0.3 μB on average, and gave an order to 10 of 11 that really have none. Its competing phases and elements may have used any of our builds. Put on one zero, their energies agreed within 0.13 meV per atom in nine of ten, but about one magnetic run in fifty ended in another state."}, "notes": ["The moments are spins alone, and a site's is that within a sphere whose radius is about 0.4 of its atom's shortest bond. That holds only a third to three quarters of a 4d or 5d ion's spin.", "The values with spin–orbit coupling rest on a further run, with no atom moved and the spins started along c. All the others leave it out.", "The gap in r²SCAN+U may be too narrow, but a U on Mo or W can also open a gap in a crystal that is really a metal.", "The magnetic orders were compared without spin–orbit coupling, which is strong on W, and can change which is lowest."], "caution": "Some of these results are doubtful; see the notes after them.", "structure": {"cell": {"a": 7.791, "b": 10.944, "c": 7.785}, "sites": [["Li", "2a", 0, 0, 0], ["Li", "8m", 0.25, 0.25, 0.2309], ["W", "2d", 0, 0, 0.5], ["Br", "4i", 0, 0.2484, 0], ["Br", "4j", 0, 0.2403, 0.5], ["Br", "8o", 0.2378, 0, 0.2607]], "relaxed_in": "r²SCAN+U (U = 3 eV on W)", "starting_structure": "a guess, made by putting other elements into a structure that a learned potential had relaxed, and scaling its cell"}, "values": {"magnetic_order": "antiferromagnetic", "kind_of_order_is_decided_in_this_method": true, "net_moment_μB_per_formula_unit": 0.0, "site_moments_μB": {"W": [2.11, -2.11]}, "with_spin_orbit": {"sizes_of_spin_moments_μB": {"W": 2.08}}, "without_it_on_the_same_k_points": {"sizes_of_spin_moments_μB": {"W": 2.11}}, "list_of_orders": [{"order": "the ground state's order (spins opposed in half of the W–W pairs at 6.72 Å and all at 7.78 Å)", "energy_meV_per_magnetic_atom": -0.8}, {"order": "spins opposed in all of the W–W pairs at 6.72 Å and all at 7.78 Å", "energy_meV_per_magnetic_atom": -0.4}, {"order": "spins opposed in half of the W–W pairs at 6.72 Å and none at 7.78 Å", "energy_meV_per_magnetic_atom": -0.4}, {"order": "spins opposed in none of the W–W pairs at 6.72 Å and all at 7.78 Å", "energy_meV_per_magnetic_atom": -0.4}, {"order": "parallel spins", "energy_meV_per_magnetic_atom": 0}]}, "ground_state": {"method": "r²SCAN+U", "program": "dft", "energy_above_hull_meV_per_atom": 0}, "notes_on_the_results": {"notes": ["By their coarse meshes of k-points, the list's energies can be several meV off.", "The lowest orders that were compared lie within 1 meV per magnetic atom of each other, so in this method the crystal would order only below about 10 K, if at all, unless other pairs of spins couple more strongly.", "Spins are opposed in half of the W–W pairs at 6.72 Å and in all at 7.79 Å. The spins form alternating (111) layers, 4.9 Å apart. With its spins parallel, the net moment is 3.00 μB per formula unit, which counts the spin outside the spheres too.", "This is the lowest state found from seven collinear starts. The list's distances and energies, per W, are from rougher runs with fewer k-points, on the structure relaxed from parallel spins. With the full k-points, and relaxed only where that promised a gain, this state lies 0.8 meV per W below parallel spins. Relaxing this order promised next to no gain, so its structure is the one to which the parallel start relaxed. The list leaves out further states, from −0.1 up."]}}